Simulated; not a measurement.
{"formula": "Mg4Sb2O9", "space_group": "P-3c1", "property": "point defect", "of": {"defect": "Sb on Mg's site", "site": ["Mg", "4d", "1/3", "2/3", 0.0175]}, "method": {"name": "r²SCAN supercell at one k-point, searched from several starting structures in PBEsol, corrected for its size, and set against HSE06's band edges", "program": "VASP 6.6.1, with our DFT code for the band edges and the permittivity, and pydefect 0.10.1 for the correction"}, "notes": ["Charges from +3 to +1 were calculated, in a supercell of 120 atoms whose images lie 10.3 Å apart. There, at one mean-value k-point, away from Γ, VASP relaxed twelve defect structures with PBEsol, and then, with r²SCAN, the best at each charge that the defect held. A relaxation stops, often at its first step in the second functional, once it is predicted to gain under 4 meV more in the first or 8 meV in the second, and that gain is counted. One that runs out of steps may have up to 50 meV left. The size correction (after Kumagai and Oba) uses a static permittivity of 8.3 to 11.1 by axis. Of two sites it is on the one that is lowest at a charge of +3, by 0.56 eV in PBEsol. Its other charges were started only there, and on another site its levels may differ.", "The remaining notes are on the crystal's structure and ground state.", "The gap in r²SCAN is typically 20 to 30% too narrow, by our tests."], "caution": "Some of these results are doubtful; see the notes after them.", "structure": {"cell": {"a": 5.169, "c": 13.962}, "sites": [["Mg", "4d", "1/3", "2/3", 0.0175], ["Mg", "4d", "1/3", "2/3", 0.3131], ["Sb", "4c", 0, 0, 0.1441], ["O", "6f", 0.2864, 0, 0.25], ["O", "12g", 0.0288, 0.3525, 0.9144]], "relaxed_in": "r²SCAN", "starting_structure": "a calculated one from the Alexandria database"}, "values": {"host_band_gap_eV": 4.82, "stable_charges": [3, 1], "further_charges_may_be_stable": true, "transition_levels": [{"charges": "+3/+1", "above_valence_band_eV": 2.92, "below_conduction_band_eV": 1.91}], "formation_energy_with_fermi_level_at_valence_band_top_eV": {"+3": -6.93, "+2": -3.94, "+1": -1.1}, "formation_energy_with_fermi_level_in_mid_gap_eV": 0.31, "growth_for_these_energies": {"favours_the_defect": "most", "chemical_potentials_from_elements_at_0_K_eV": {"Sb": -0.52, "Mg": -3.91}, "in_equilibrium_with": ["solid MgSb₂O₆ from the Materials Project", "solid MgSb₂O₄ from the Materials Project"]}, "opposite_growth": {"chemical_potentials_from_elements_at_0_K_eV": {"Sb": -3.17, "Mg": -4.85}, "in_equilibrium_with": ["O₂ gas at 1000 K and 1 bar", "solid MgO from the Materials Project"], "adds_to_formation_energy_eV": 1.71}, "capture_of_a_carrier": {"charge_before": 1, "captures": "hole", "zero_phonon_line_eV": 2.85, "relaxation_energy_eV": 0.91, "mean_phonon_energy_meV": 69, "huang_rhys_factor": 13.1, "classical_barrier_to_nonradiative_capture_eV": 1.03, "emission_peak_if_radiative_eV": 1.94, "emission_width_at_300_K_eV": 0.63}}, "ground_state": {"method": "r²SCAN", "program": "our DFT code", "energy_above_hull_meV_per_atom": 0, "magnetic_order": "none"}, "notes_on_the_results": {"notes": ["Aligned by the mean electrostatic potential, HSE06's valence-band top lies 0.87 eV below r²SCAN's, and its conduction-band bottom 0.27 eV above r²SCAN's, whose gap is 3.68 eV with the supercell's settings. These values leave out spin–orbit coupling, which hardly changes the ground state's gap. Unless it is said below, a deep level stays put while those edges move, so its depth changes by that edge's shift.", "The level (+3/+1) takes more than one electron at once, but there the charge +2 lies 0.07 eV higher, so near that a negative U isn't shown.", "At a charge of +3, it has 6 O at 1.98 to 2.02 Å, where Mg had 6 O at 2.06 to 2.15 Å. At a charge of +1, it has 6 O at 2.19 to 2.25 Å, where Mg had 6 O at 2.06 to 2.15 Å.", "At a charge of +1 the defect can capture a hole from the valence-band top, which frees 2.85 eV. The atoms then move, by 1.8 amu^½ Å in mass-weighted distance, and give 0.91 eV to phonons, so the emission peaks at 1.94 eV. Of that relaxation, 0.28 eV is the correction for the cell's size, mostly for the ions' polarisation beyond it. The motion and its forces are only those within the cell. By the forces that set off that motion, the phonons' mean energy is 69 meV, and so the Huang–Rhys factor is 13. That makes the band 0.59 eV wide at half its height in the cold, and 0.63 eV at 300 K. The two states' parabolas cross 1.0 eV up, which is the classical barrier to capture without light. Any error in HSE06's gap passes into these energies. This capture is at the level (+2/+1), 2.85 eV above the valence-band top and 1.98 eV below the conduction-band bottom. That isn't among the levels above, since the state at a charge of +2 misses being stable by 0.07 eV where it comes nearest. In that state, with one unpaired electron and 51% of the atoms' spin on one Sb and two O, it has 6 O at 2.10 to 2.13 Å, where Mg had 6 O at 2.06 to 2.15 Å. Stiff modes rule the phonons' mean energy, so the Huang–Rhys factor is a lower bound. The hole is taken from its band's edge, though by this method it first traps itself in this crystal, by 0.73 eV, which would lower the zero-phonon line by as much. In our tests in GaN, this method's emission peaks were 0.15 to 0.9 eV too low.", "No run was made at a negative charge, since the search stops where PBEsol shows no level of the defect's own for more electrons, so such a state isn't ruled out. No search was made for a distortion that traps its electron on the host's atoms, and one so light is taken to stay free.", "No charge more negative than +1 was calculated. The defect may rearrange again to take more carriers, so which of those are stable isn't known.", "These numbers aren't settled, and are only for information. With the Fermi level at the valence-band top, the formation energy came out at 3.66 eV at a charge of 0. Counted from the valence-band top, the runs put the level (+1/0) at 4.76 eV.", "O₂ is taken as no richer than at 1000 K and 1 bar, and all else is at 0 K. With the Fermi level less than 2.31 eV above the valence-band top its energy is below zero, so it would form until it had pushed the Fermi level back.", "The size correction reaches 2.1 eV, so the energy at a charge of +3 is less sure. Only the nearest neighbours are listed, so longer bonds may be left out. HSE06 often makes so wide a gap too narrow, by a few tenths of an eV or, in the widest, by over 2 eV, so levels may lie further from one edge or both than is given, and one just inside the true gap may be missed. The edges' error also passes into the formation energies of charged states, and of those with a shallow or localised carrier."], "on_the_method": {"known_error": "This sort of defect wasn't checked systematically, but donors' levels deeper than 0.1 eV were 0.4 eV from measured ones on average, and anion vacancies' 0.6 eV; formation energies were 0.5 eV off for Schottky and Frenkel pairs, nearly all in halides, and a like calculation of neutral oxygen vacancies was 0.8 eV off."}}, "run_times": {"this_property": ["Our DFT code, HSE06 single point (30 atoms, 36 k-points): 46 s on 16 vCPUs (AMD EPYC).", "Our DFT code, r²SCAN single point with band energies (30 atoms, 72 k-points, bands at 4 k-points): 16 s on 4 vCPUs (AMD EPYC).", "Our DFT code, r²SCAN DFPT Γ-point phonons, permittivity and Born charges with their ground state (30 atoms, 36 k-points, further k-points of its own for the field's response): 64 s on 16 vCPUs (AMD EPYC).", "pydefect, finite-size charge corrections, 17 runs: 2 to 4 s each on 4 vCPUs, summing to 43 s.", "Its runs, timed or not, include those on the perfect crystal, and any on an element, but not those behind its hull of competing phases."]}}